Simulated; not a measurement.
{"film": "amorphous In–Ga–Sn oxide (In:Ga:Sn = 4:1:1)", "defect": "an oxygen vacancy", "series": "Oxygen vacancies in amorphous In–Ga–Sn oxide (In:Ga:Sn = 4:1:1), from site to site", "method": "Plane-wave PAW DFT in our DFT code, at the one k-point (¼, ¼, ¼) and at the film's own fixed lattice. r²SCAN found the structures, with the middle of a smooth cutoff at 330 eV in the searches and then at 540 eV. HSE06, DD-PBE0 and HISS are single points at those structures, at 510 eV. DD-PBE0 has 1/ε∞ = 0.254 of exact exchange, by the film's calculated ε∞, and HISS is a double range-separated hybrid. An even number of electrons was relaxed without spin, and then tested for a lower magnetic state in r²SCAN, but in the hybrids only at saddles with a narrow gap. \"HSE06, relaxed\" is no single point, but has each structure converged again in HSE06. At each charge DFT relaxed starting structures about the site, and for a full shell that stayed there a learned potential proposed more. The lowest form at the site was taken, which needn't be the lowest in the cell. Where hops were searched, it then settled, step by step, into any lower minimum that it reaches with its electrons kept, either over less than 0.2 eV or, if that minimum is no hop away, by a way no higher than its lowest hop. Values are for the settled form unless they say otherwise. A vacancy lies at that O site of the perfect film which is left over when all O are matched to those by the least movement, so it can move while trapped electrons stay on some of the same metals. An ionised one often settles at another site, and its main level then includes that move. Annealing, which wasn't done, would let an ionised one find lower sites and the glass close up further about it, and so raise its levels. Where no other start held two electrons, some moved metals or an O by 1 to 3 Å to make room for them, and how fast such a form arises is unknown. A formation energy has the Fermi level at the conduction edge, counts O from ½O₂ and H from ½H₂ at rest, and has Kumagai and Oba's correction for a charge's images. A level (q/q′) is the Fermi level at which those charges tie. Levels are counted from the same method's conduction edge in the perfect cell, with its atoms at rest, so a negative one is in the gap and a positive one in the band. That edge is at Γ, from a 2×2×2 mesh. Electrons that spread over more than a quarter of the atoms are the band's, and give no value. Atoms' shares and charges, lengths and harmonic wavenumbers are r²SCAN's. A free energy adds the ideal gas and three modes for each atom that comes or goes, and no other change in the film's vibrations or edges. To see whether the glass itself had relaxed, each full shell's form was undone, with any missing O put back in the best of up to 25 holes. A form one hop away wasn't, and may include such a gain. It's the end of one of the lowest few hops, and others may end lower. A metal counts as bonded to O and to H within 2.65 and 2.45 Å for In, 2.35 and 2.2 Å for Ga and 2.6 and 2.35 Å for Sn. A bond to O is broken or made if it passes that by 0.15 Å on both sides. Coordinates are in Å from the O, the vacant site, the H or the middle of two H.", "film's_making": "The film is modelled by 6 cubic and periodic cells of 155 atoms, with no surface and no hydrogen of their own. They're fully oxidised (In at +3, Ga at +3, Sn at +4), so no cation dopes them, and they have no carriers. A learned potential cooled each from a melt, at 30 K/ps from 1,900 to 700 K, at no pressure. Its cations began mixed at random, and cells so small can't show whether they would separate. r²SCAN relaxed the cells to zero pressure, though a cube keeps a shear stress, mostly of 1 to 2 GPa, and aged them: it put a vacancy (neutral, and +2) or a proton at each O, or a hydride beside each metal atom, relaxed, undid that and relaxed again, and kept forms that were over 0.04 eV lower with no O–O or metal–metal bond. A wider search can still find lower ones. A sputtered or ALD film isn't made so, and its structure may differ.", "known_errors": "A random sample of defects was repeated, across some tens of amorphous oxides of In or Sn with various other cations. At the same structures, 34 r²SCAN levels differed in VASP by 0.03 eV, and 70 formation energies by 0.05 (root mean squares; 2 and 4% of the gap). From each method's conduction edge, 136 levels lay on average 0.53 eV higher in r²SCAN than in the RPA with G₀W₀'s edge, and 0.38 higher in HSE06 (20 and 14% of G₀W₀'s gap). DD-PBE0's and HISS's differed from the RPA's by 2 and 4% of it (root mean squares), though their gaps are 19 and 23% wider. None of those was a one-electron level, or that of a hydroxyl's own search. The following tests are of the same methods in amorphous In–Ga–Zn oxides, and not in this film. At 34 sites r²SCAN's search was repeated with twice the effort and another seed. Of their 60 forms, 49 kept their energy within 0.05 eV. Seven came out lower, by up to 0.4 eV (about 30% of r²SCAN's gap), and four higher, by up to 0.75. Forms in five compositions were relaxed again in cells eight times as large, in r²SCAN at the lower cutoff and with no new search. Some bare vacancies then gave their electrons to the band, and fell by 0.4 to 1.5 eV (30% of r²SCAN's gap or more), so the small cell can hold forms that a film wouldn't. They were all three neutral ones whose filled level lay within 0.3 eV of the conduction edge, three of 13 from there to 0.7, and seven of nine at +1 within 0.6, but none of 13 deeper forms. With electrons kept at the defect, 39 levels moved by 0.05 eV (root mean square; 4% of that gap), and 81 formation energies by 0.06, but 20 others, in which more than five atoms move over 0.5 Å, by 0.18 (15%). Where the ionised vacancy barely stays at its site, how far it settles depends on the search. ", "lab_check": "Nothing that this method gives for defects in this film has been checked against measurements. Against six measured amorphous oxides with Sn or Mg, HSE06's gaps were on average 31% too narrow, and HISS's and DD-PBE0's 12 and 15% off (root mean squares). What follows is of the same method in oxides of In, Ga and Zn alone. We found no measured thermodynamic level or formation energy of this defect in an amorphous film, so those and their trends with composition are unchecked. In crystalline ZnO, each method makes the vacancy deep, with no stable +1 charge, as is observed. Its filled level's depth there was 32% (1.0 eV) less than its absorption peak's energy in HSE06, which misses our bar of 0.8 eV, and 9 to 11% less in DD-PBE0 and HISS. With no bar set, 53 neutral vacancies' filled levels in amorphous InGaZnO₄ were compared with the mean optical depths of states in two sorts of transistor, which were put down to vacancies only by comparison with DFT. On average HSE06's were 17 and 31% too shallow, DD-PBE0's 36 and 13% too deep, and HISS's within 15%. HSE06's gap of amorphous InGaZnO₄ is 21% under measured ones, and DD-PBE0's and HISS's are 8 to 9% over.", "cell": {"atoms": "In40 Ga10 Sn10 O95", "side_Å": 12.5, "film's_density_g/cm³": 6.61}, "site": "cell 3, site 118 (In2Ga2), an O that was chosen at random, apart from its cell's others", "that_O_in_the_perfect_film": {"its_metals_(and_how_many_O_each_has)": "Ga at 2.02 Å (5 O), Ga at 2.12 Å (5 O), In at 2.17 Å (6 O), In at 2.17 Å (5 O)", "Bader_charge_e": -1.31, "electron's_potential_energy_over_the_mean_at_O_eV": -0.57, "atoms_within_3.5_Å_xyz": "O 0.00 0.00 0.00; Ga 1.48 -0.01 1.37; Ga -1.06 -1.62 0.87; In -1.15 1.83 -0.20; In 1.00 -0.57 -1.84; O 0.48 -1.61 1.88; O -1.94 -1.81 -0.76; O 2.53 1.19 0.34; O 2.71 -1.32 -0.90; O 0.20 2.98 1.06; O 0.94 0.88 2.98; O -2.55 1.27 -1.62; O -2.40 1.67 1.51; O -0.50 -0.43 -3.25; O -2.12 -1.16 2.41; O -0.26 3.08 -1.59"}, "cell's_gap_eV": {"r²SCAN": 1.24, "HSE06": 2.2, "DD-PBE0": 2.93, "HISS": 3.17, "HSE06, relaxed": 2.28}, "calculated_static_permittivity_in_the_correction": 15.8, "charges": [{"charge": "+2", "starting_structures": "30, of which 4 went to another place or bonding", "has_settled_at_another_O_site": {"its_metals_(and_how_many_O_each_has)": "Ga at 1.94 Å (4 O), Ga at 2.03 Å (6 O), Ga at 2.08 Å (5 O), In at 2.28 Å (6 O)", "Bader_charge_e": -1.31, "electron's_potential_energy_over_the_mean_at_O_eV": -0.54}, "from_the_chosen_site_Å": 4.16, "film's_change": {"furthest_move": "O by 2.55 Å", "move_over_0.5_Å": "12 O, 3 In and 1 Ga", "bonds_broken": "14 In–O, 2 Ga–O and 2 Sn–O", "bonds_made": "9 In–O and 3 Ga–O"}, "atoms_within_3.5_Å_xyz": "O -0.95 1.62 0.68; O 1.79 -0.44 -0.81; Ga -0.39 0.50 1.99; O 1.20 -0.49 1.68; Ga 1.06 -1.83 0.25; In -1.59 0.05 -1.78; Ga 0.38 2.52 -0.43; O -2.60 -0.69 -0.06; O -0.40 1.84 -2.02; O -0.38 -2.73 1.07; O 1.77 2.24 0.78; O -1.51 -0.76 2.72; O 0.68 -2.69 -1.64; In 3.10 0.56 0.65; Sn -2.35 -2.09 1.39; O -0.20 -0.43 -3.42", "formation_energy_eV": {"r²SCAN": 1.61, "HSE06": 1.56, "DD-PBE0": 2.21, "HISS": 2.51, "HSE06, relaxed": 1.73}, "of_which_the_images'_correction_in_r²SCAN_eV": 0.34, "formation_energy_at_the_chosen_site,_before_it_settles_eV": {"r²SCAN": 2.47, "HSE06": 2.57, "DD-PBE0": 3.23, "HISS": 3.74, "HSE06, relaxed": 2.68}}, {"charge": "+1", "starting_structures": "6, of which 6 gave electrons to the conduction band", "no_form": "r²SCAN found none here, and the hybrids weren't tried."}, {"charge": "0", "starting_structures": "35, of which 8 gave electrons to the conduction band", "trapped_electrons": {"of_the_highest_filled_level": "In with 4 O has 20% (and gains 0.60 e), In with 4 O has 17% (and gains 0.46 e)", "closest_of_those_metals": "In–In at 2.89 Å, against 3.61 in the perfect film"}, "film's_change": {"furthest_move": "O by 0.97 Å", "move_over_0.5_Å": "2 O", "bonds_broken": "2 In–O", "bonds_made": "1 In–O and 1 Ga–O"}, "atoms_within_3.5_Å_xyz": "In -0.83 1.53 -0.29; In 0.85 -0.41 -1.61; O 0.59 -1.48 1.05; Ga 1.69 0.01 1.47; Ga -1.18 -1.85 0.85; O -1.82 -1.57 -0.84; O 2.56 1.19 0.36; O -2.25 1.57 1.43; O 2.71 -1.28 -0.99; O 0.27 2.98 1.04; O 0.93 0.80 2.98; O -2.53 1.35 -1.59; O -1.79 -1.28 2.55; O -0.44 -0.41 -3.36; O 0.54 -2.67 -2.19", "trapped_electrons'_Kohn–Sham_level_eV": {"r²SCAN": -0.54, "HSE06": -1.05, "DD-PBE0": -1.73, "HISS": -1.58, "HSE06, relaxed": -1.19}, "formation_energy_eV": {"r²SCAN": 3.39, "HSE06": 3.21, "DD-PBE0": 3.23, "HISS": 3.71, "HSE06, relaxed": 3.21}}], "level_(+2/0)_from_the_conduction_edge_eV": {"r²SCAN": 0.89, "HSE06": 0.82, "DD-PBE0": 0.51, "HISS": 0.6, "HSE06, relaxed": 0.74}, "stable_charge_at_the_conduction_edge,_before_any_hop": {"r²SCAN": "+2", "HSE06": "+2", "DD-PBE0": "+2", "HISS": "+2", "HSE06, relaxed": "+2"}, "those_methods_agree_on_it": true, "levels_with_every_charge_at_the_chosen_site_eV": {"(+2/0)": {"r²SCAN": 0.46, "HSE06": 0.32, "DD-PBE0": 0.0, "HISS": -0.02, "HSE06, relaxed": 0.26}}, "notes": ["At charge +2, the film doesn't go back once the defect is undone, but in r²SCAN stays 0.12 eV over where it began."], "note_on_the_runs": "A run of rough relaxations has up to four, with the time of all and the steps of the longest.", "run_times": ["rough r²SCAN relaxations of a search, in our DFT code, 39 runs (154 to 155 atoms): 56 to 2,283 s each on 4 vCPUs (AMD EPYC, Intel Xeon).", "relaxations with a learned potential, and not DFT, 2 runs (154 atoms): 7 s each on one shared H100.", "r²SCAN relaxation and single point, in our DFT code, 6 runs (154 to 155 atoms): 149 to 621 s each on 8 vCPUs (AMD EPYC, Intel Xeon).", "single points in HSE06, DD-PBE0, HISS, with the search for lower states, in our DFT code, 4 runs (154 to 155 atoms): 39 to 66 s each on one H100.", "HSE06 relaxation and single point, in our DFT code, 4 runs (154 to 155 atoms): 21 to 29 s each on one H100.", "the molecule O₂ in each method, in our DFT code (2 atoms): 59 s on one H200.", "r²SCAN force constants by finite differences, in our DFT code (155 atoms): 175 s on 8 vCPUs (AMD EPYC).", "single points in r²SCAN, HSE06, DD-PBE0, HISS, with the search for lower states, in our DFT code (155 atoms): 107 s on one H100.", "single points in HSE06, with the search for lower states, in our DFT code (155 atoms): 37 s on one H100."]}